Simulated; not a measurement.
{"material": "amorphous Al₅₇Si₃₁Mg₁₂ oxide", "family": "silicate glasses and oxynitrides", "design": {"base": "Al", "second": "Si", "second_percent": 31, "third": "Mg", "third_percent": 12, "fourth": null, "fourth_percent": 0, "nitrogen": 0}, "nominal_atomic_percent": {"Al": 21.97, "Mg": 4.62, "O": 61.46, "Si": 11.95}, "method": "One cell of this glass, which learned potentials quenched from the melt and DFT then relaxed. One cell's values scatter about the glass's. Springs kept the hot anions from pairing. So fast a quench leaves more disorder than a real glass has, and the composition may really crystallise or unmix. VASP then calculated the cells in r²SCAN+rVV10 at one k-point, without spin. A cell counts as relaxed if no force is over 0.15 eV/Å. A learned potential proposes how the ions follow a strain or a field, and directions in which it slides are pinned. That can leave one cell's modulus a fifth too high. The moduli are Voigt's averages, an upper bound. Neighbours are counted within 1.32 times the cation's usual distance to its three nearest anions, and their means are over the cations. The mean bond length averages each kind of bond's median. The formation energy is from the elements' crystals and molecules, whose runs had their own cutoff and k-meshes, with no correction. The electrons' responses are plain r²SCAN's. The spectrum is of independent electrons on a finer mesh, with the empty bands raised by HSE06's shift. Tauc's line is fitted where α is 30,000 to 200,000 per cm, and no gap is given where it ends well below the cells' lowest transitions. The index is at 633 nm, from ε∞ in a finite field, with that spectrum's dispersion.", "check_against_measurements": {"summary": "Against measurements on dense films and bulk glasses of oxides and oxynitrides, this method's mean error, and its root-mean-square error in a change, were: density 1% low and 5% (45 cases); Young's modulus 18% low and 21% (29 cases); index 1% high and 3% (34 cases); dielectric constant κ 3% low and 37% (76 cases); Tauc gap 13% low and 23% (31 cases, and 1 with no value). Over amorphous materials of all sorts, they were 1% high and 2% for 50 bond lengths, and 1% high and 13% for 53 coordination numbers. No formation energy or thermal conductivity was compared.", "properties": {"density": {"bar": "met", "least_change_taken_as_resolved": "12%"}, "Young's modulus": {"bar": "missed, with an error in a change of 21% (23% among films), against a bar of 11% and 64% for predicting no change", "least_change_taken_as_resolved": "26%"}, "refractive index": {"bar": "missed, with an error in a change of 4.1% among films, against a bar of 3.5% and 19% for predicting no change", "least_change_taken_as_resolved": "7%"}, "dielectric constant κ": {"bar": "missed, with an error in a change of 37% (45% among films), against a bar of 15% and 90% for predicting no change", "least_change_taken_as_resolved": "57%"}, "Tauc gap": {"bar": "missed, with an error in a change of 23%, against a bar of 9% and 39% for predicting no change", "least_change_taken_as_resolved": "26%"}, "mean bond length": {"bar": "missed, with an error in a change of 2.7% among films, against a bar of 2% and 22% for predicting no change", "least_change_taken_as_resolved": "4%"}, "mean coordination number": {"bar": "missed, with an error in a change of 13% (15% among films), against a bar of 10% and 69% for predicting no change", "least_change_taken_as_resolved": "17%"}}}, "atoms_in_the_cell": {"Al": 22, "Mg": 5, "O": 62, "Si": 12}, "density_g_per_cm3": 2.838, "youngs_modulus_gpa": 113.804, "mean_coordination": 4.436, "mean_bond_length_angstrom": 1.797, "formation_energy_ev_per_atom": -3.049, "bulk_modulus_gpa": 79.521, "shear_modulus_gpa": 45.107, "failures": [], "structure_from_the_learned_potential": {"cubic_cell_side_angstrom": 10.728, "positions_angstrom": {"Al": [[0.273, 1.105, 6.851], [7.521, 6.375, 2.711], [1.042, 4.734, 3.305], [2.921, 10.226, 6.788], [4.301, 9.129, 4.032], [8.744, 7.072, 6.617], [3.127, 2.402, 7.82], [0.674, 6.22, 5.694], [8.174, 4.247, 0.406], [8.767, 4.496, 4.865], [8.119, 9.914, 0.105], [9.809, 7.467, 9.388], [7.267, 2.466, 6.291], [4.263, 8.222, 9.264], [3.323, 2.136, 2.891], [8.231, 10.451, 6.371], [1.412, 10.724, 4.621], [5.951, 4.153, 3.131], [4.485, 2.882, 0.434], [9.481, 1.388, 4.295], [1.083, 8.717, 2.464], [7.196, 8.91, 8.613]], "Mg": [[6.854, 9.744, 2.952], [1.955, 5.574, 10.485], [8.176, 1.583, 8.801], [9.474, 8.592, 4.015], [5.129, 0.822, 5.593]], "O": [[3.815, 3.652, 6.813], [9.903, 10.215, 0.037], [4.599, 4.692, 4.309], [4.13, 4.685, 0.178], [7.432, 10.549, 9.305], [1.218, 10.403, 6.572], [0.354, 9.649, 3.737], [3.109, 8.951, 7.952], [8.681, 10.549, 4.649], [1.759, 3.2, 2.873], [3.385, 1.535, 1.102], [5.756, 8.028, 8.457], [0.817, 5.267, 1.643], [7.298, 3.364, 1.813], [8.594, 2.73, 5.118], [4.801, 7.311, 0.375], [8.402, 8.316, 9.806], [0.953, 2.002, 0.676], [0.31, 1.402, 5.109], [1.883, 0.838, 2.996], [0.548, 8.637, 9.041], [0.621, 4.664, 6.447], [7.421, 5.028, 3.866], [3.104, 10.076, 5.016], [3.657, 2.151, 4.621], [1.66, 0.217, 9.753], [7.527, 3.259, 7.804], [4.42, 9.603, 10.352], [9.947, 7.248, 5.392], [10.433, 7.56, 2.371], [2.505, 8.147, 3.234], [6.025, 5.653, 1.942], [4.434, 7.406, 4.498], [10.69, 6.588, 10.572], [10.263, 4.898, 4.106], [1.438, 9.127, 0.837], [5.7, 10.104, 4.494], [5.955, 2.112, 10.694], [9.854, 3.751, 8.315], [9.389, 0.728, 7.36], [6.887, 0.804, 6.655], [5.912, 2.826, 5.286], [7.772, 7.955, 3.299], [9.413, 6.416, 8.094], [8.229, 5.268, 6.468], [8.08, 8.738, 6.978], [7.633, 0.519, 1.479], [6.792, 8.989, 0.934], [3.448, 5.999, 2.253], [4.728, 9.306, 2.314], [10.023, 1.893, 2.713], [3.224, 2.368, 9.619], [2.747, 7.119, 9.418], [3.813, 0.917, 7.181], [7.909, 5.04, 9.612], [4.751, 3.083, 2.282], [8.495, 2.532, 10.601], [8.79, 5.665, 1.477], [1.275, 2.38, 7.616], [1.597, 4.521, 9.006], [1.432, 7.208, 6.932], [1.947, 5.889, 4.36]], "Si": [[0.676, 3.968, 7.874], [10.327, 6.304, 1.382], [0.823, 1.92, 2.3], [5.18, 8.921, 0.844], [0.65, 9.793, 10.358], [4.618, 5.891, 1.143], [4.386, 3.47, 5.324], [2.28, 1.455, 10.613], [1.892, 7.883, 8.258], [8.479, 4.638, 8.121], [7.288, 1.972, 0.872], [3.221, 6.756, 3.694]]}}, "structure_relaxed_by_dft": {"cubic_cell_side_angstrom": 10.615, "positions_angstrom": {"Al": [[0.006, 0.908, 6.748], [7.545, 6.351, 2.515], [1.197, 4.788, 3.157], [2.742, 10.15, 6.952], [4.366, 8.936, 4.182], [8.435, 7.057, 6.391], [2.924, 2.596, 7.897], [0.59, 6.203, 5.637], [8.137, 4.208, 0.258], [8.84, 4.519, 4.714], [8.049, 9.794, 0.09], [9.685, 7.375, 9.215], [7.08, 2.733, 6.032], [4.188, 8.123, 9.359], [3.385, 2.122, 2.946], [7.45, 10.288, 5.856], [1.435, 10.54, 4.638], [6.24, 3.981, 3.031], [4.464, 2.877, 0.481], [9.317, 1.377, 4.197], [1.368, 8.43, 2.528], [7.076, 8.818, 8.491]], "Mg": [[6.924, 9.708, 2.982], [2.073, 5.204, 10.172], [7.806, 1.526, 8.463], [9.485, 8.453, 3.826], [4.743, 0.738, 5.716]], "O": [[4.031, 3.534, 6.892], [9.841, 10.023, 0.178], [3.804, 4.892, 4.574], [4.033, 4.658, 0.215], [7.262, 10.442, 9.217], [1.075, 10.148, 6.538], [0.535, 9.361, 3.74], [3.045, 8.812, 7.997], [8.4, 10.467, 4.317], [1.852, 3.177, 2.929], [3.49, 1.459, 1.214], [5.637, 7.922, 8.494], [0.979, 5.081, 1.41], [7.375, 3.283, 1.742], [8.47, 2.772, 4.923], [4.654, 7.31, 0.574], [8.326, 8.268, 9.649], [1.053, 1.948, 0.756], [0.234, 1.251, 5.03], [1.951, 0.825, 3.09], [0.553, 8.52, 9.029], [0.353, 4.559, 6.207], [7.514, 5.073, 3.704], [3.198, 10.022, 5.174], [3.791, 2.161, 4.664], [1.7, 0.158, 9.723], [7.457, 3.315, 7.617], [4.32, 9.564, 10.407], [9.756, 7.163, 5.277], [10.549, 7.345, 2.245], [2.859, 8.052, 3.344], [6.017, 5.556, 1.889], [4.618, 7.256, 4.698], [10.595, 6.344, 10.247], [10.212, 4.807, 3.751], [1.587, 8.971, 0.905], [5.854, 9.86, 4.851], [5.913, 2.137, 10.548], [9.761, 3.975, 8.38], [8.945, 0.653, 7.018], [6.526, 1.13, 6.418], [5.915, 3.461, 4.885], [7.78, 7.901, 3.174], [9.104, 6.443, 7.899], [8.075, 5.233, 6.262], [7.708, 8.669, 6.75], [7.588, 0.502, 1.416], [6.754, 8.845, 0.933], [3.433, 5.846, 2.398], [4.911, 9.424, 2.515], [9.95, 1.857, 2.656], [3.203, 2.373, 9.67], [2.729, 6.93, 9.407], [3.523, 0.999, 7.323], [7.665, 5.068, 9.455], [4.789, 3.141, 2.35], [8.426, 2.493, 10.313], [8.779, 5.596, 1.312], [1.004, 2.234, 7.468], [1.865, 4.235, 8.489], [1.324, 6.991, 7.009], [1.752, 6.082, 4.295]], "Si": [[0.556, 3.84, 7.63], [10.358, 6.123, 1.213], [0.886, 1.904, 2.378], [5.146, 8.91, 0.997], [0.703, 9.626, 10.371], [4.54, 5.826, 1.241], [4.3, 3.605, 5.327], [2.365, 1.341, 0.006], [1.864, 7.717, 8.278], [8.326, 4.73, 7.981], [7.289, 1.926, 0.752], [3.396, 6.465, 3.966]]}}, "run_times": ["melt and quench on the learned potential PET-MAD-S 1.6 (with VASP's single points, to correct its pressure), 6 runs (99 to 101 atoms): 5,948 to 7,640 s each on 4 vCPUs (AMD EPYC).", "r²SCAN+rVV10 relaxation in VASP, 6 runs (99 to 101 atoms): 279 to 1,954 s each on 16 vCPUs (AMD EPYC, Intel Xeon).", "r²SCAN response to a field in VASP, 4 runs (99 to 101 atoms): 771 to 1,138 s each on 16 vCPUs (AMD EPYC, Intel Xeon).", "r²SCAN+rVV10 force constants in VASP, 4 runs (99 to 101 atoms): 491 to 721 s each on 16 vCPUs (AMD EPYC).", "r²SCAN+rVV10 elastic constants in VASP, 6 runs (99 to 101 atoms): 692 to 855 s each on 16 vCPUs (AMD EPYC, Intel Xeon).", "HSE06 levels in VASP, 4 runs (99 to 101 atoms): 109 to 119 s each on 16 vCPUs (AMD EPYC).", "r²SCAN optical spectrum in VASP, 4 runs (99 to 101 atoms): 371 to 500 s each on 16 vCPUs (AMD EPYC)."]}